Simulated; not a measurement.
{"formula": "SrCaO2", "space_group": "I4_1/amd", "property": "self-trapping of a carrier as a small polaron", "of": {"carrier": "electron"}, "method": {"name": "r²SCAN supercell at one k-point, searched from several distortions in PBEsol, with the carrier's self-interaction avoided by taking its energy from an orbital of the distorted, neutral cell and its forces from a run with a twentieth of it", "program": "VASP 6.6.1, with our DFT code for the permittivities", "known_error": "In 34 cases in oxides and halides, of which only three were free holes, it agreed with measurement on whether a carrier traps itself."}, "notes": ["A starting distortion around a single atom was calculated for Ca and Sr, and for no other element.", "The remaining notes are on the crystal's structure and ground state.", "The gap in r²SCAN is typically 20 to 30% too narrow, by our tests."], "caution": "The crystal's structure or ground state is in some doubt; see the notes after the results.", "values": {"trapping_energy_eV": 0.0}, "structure": {"origin_choice": 2, "cell": {"a": 5, "c": 9.926}, "sites": [["Sr", "4a", 0, 0.75, 0.125], ["Ca", "4b", 0, 0.25, 0.375], ["O", "8e", 0, 0.25, 0.1351]], "relaxed_in": "r²SCAN", "starting_structure": "a calculated one from the Alexandria database"}, "ground_state": {"method": "r²SCAN", "program": "our DFT code", "energy_above_hull_meV_per_atom": 35, "magnetic_order": "none"}, "notes_on_the_results": {"notes": ["The supercell has 64 atoms, and its images lie 10.0 Å apart. In that cell, at one mean-value k-point, away from Γ, VASP relaxed three starting distortions with PBEsol, in which none bound the electron, and then the likeliest of them with r²SCAN. In r²SCAN, at that k-point, the undistorted cell's lowest empty orbital is 52% on Ca, 42% on Sr and 6% on O, counting only what lies within spheres about the atoms, which would miss much of it if it is s-like.", "No self-trapped electron was found. From the likeliest starting structure it spread too far to count as localised in both functionals, even when the forces that it exerts on the atoms were artificially increased. So the trapping energy is given as 0. A large polaron, wider than the cell, isn't ruled out.", "The remaining notes are on the crystal's structure and ground state.", "Another structure of this formula, one from Alexandria in space group R-3m, lies 6 meV per atom below the crystal."]}, "run_times": {"this_property": ["Our DFT code, r²SCAN single point (8 atoms, 75 k-points): 4 s on 4 vCPUs (AMD EPYC).", "Our DFT code, r²SCAN DFPT Γ-point phonons, permittivity and Born charges with their ground state (8 atoms, 75 k-points, further k-points of its own for the field's response): 26 s on 4 vCPUs (AMD EPYC).", "pydefect, finite-size charge corrections: 2 s on 4 vCPUs (Intel Xeon)."]}}